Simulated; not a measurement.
{"formula": "CaMnB4", "space_group": "Cmmm", "property": "relaxed structure and formation energy", "method": {"name": "r²SCAN", "program": "dft", "known_error": "On magnetic metals in our tests, it missed measured formation enthalpies by 0.08 eV per atom and volumes by 2% on average. Its competing phases and elements may have used any of our builds. Put on one zero, their energies agreed within 0.13 meV per atom in nine of ten, but about one magnetic run in fifty ended in another state."}, "notes": ["A learned potential took the relaxation's first steps, and DFT finished it. No distortion of lower symmetry was looked for, except any that an order of spins or orbitals brings, so the crystal may be unstable against one.", "The hull is built from a list of measured and predicted phases of these elements, in the same method. Most of those were relaxed by a learned potential and then loosely by DFT, which in a few left the potential's cell as it was.", "In our tests the cohesive energies of 22 transition metals missed by 0.4 eV per atom on average, and a compound carries its elements' errors in proportion.", "The states at the Fermi level are averaged over about 0.1 eV.", "A label such as B1 counts that element's sites, in the structure's order.", "r²SCAN can give a metal moments that are too large, or that the real one lacks, and can choose the wrong order."], "structure": {"cell": {"a": 7.324, "b": 9.409, "c": 3.365}, "sites": [["Ca", "4i", 0, 0.1971, 0], ["Mn", "4g", 0.3295, 0, 0], ["B", "4h", 0.1305, 0, 0.5], ["B", "4j", 0, 0.4091, 0.5], ["B", "8q", 0.2213, 0.3439, 0.5]], "relaxed_in": "r²SCAN", "before_relaxation": {"source": "a calculated one, made by putting other elements into a structure from the Materials Project or the Crystallography Open Database and relaxing it with the learned potential PET-OMat", "space_group": "Cmmm", "cell": {"a": 7.276, "b": 9.34, "c": 3.372}, "sites": [["Ca", "4i", 0, 0.1967, 0], ["Mn", "4g", 0.3366, 0, 0], ["B", "4h", 0.1305, 0, 0.5], ["B", "4j", 0, 0.4089, 0.5], ["B", "8q", 0.2232, 0.3449, 0.5]]}}, "values": {"formation_energy_eV_per_atom": -0.435, "energy_above_hull_meV_per_atom": 12, "cohesive_energy_eV_per_atom": 5.45, "band_gap_eV": 0.0, "states_at_fermi_level_per_eV_per_atom": 0.12, "unenhanced_sommerfeld_coefficient_mJ_per_K2_per_mol_of_atoms": 0.29, "density_g_per_cm3": 3.96, "volume_Å3_per_atom": 9.66, "magnetic_order": "antiferromagnetic", "kind_of_order_is_decided_in_this_method": true, "net_moment_μB_per_formula_unit": 0.0, "dimensions_of_bonding": 3, "is_polar": false, "nearest_neighbours_Å": {"B–B": 1.71, "Mn–B": 2.23, "Ca–B": 2.61}, "neighbours": {"Ca": "14 B at 2.61 to 2.71 Å and 4 Mn (2 at 3.04 and 2 at 3.11 Å)", "Mn": "10 B (2 at 2.23 and 8 at 2.26 Å), 1 Mn at 2.50 Å and 4 Ca (2 at 3.04 and 2 at 3.11 Å)", "B1": "3 B (2 at 1.83 and 1 at 1.91 Å), 2 Mn at 2.23 Å and 4 Ca at 2.68 Å", "B2": "3 B (1 at 1.71 and 2 at 1.73 Å), 4 Mn at 2.26 Å and 2 Ca at 2.61 Å", "B3": "3 B (1 at 1.73, 1 at 1.82 and 1 at 1.83 Å), 2 Mn at 2.26 Å and 4 Ca (2 at 2.67 and 2 at 2.71 Å)"}, "shortest_distances_of_other_pairs_Å": {"Ca–Ca": 3.36}, "lowest_mixture_of_other_formulas": [{"formula": "CaB4", "space_group": "P4/mbm", "share_of_atoms": 0.625, "formation_energy_eV_per_atom": -0.466, "structure_is_from": "the Materials Project"}, {"formula": "MnB", "space_group": "Pnma", "share_of_atoms": 0.333, "formation_energy_eV_per_atom": -0.468, "structure_is_from": "the Materials Project"}, {"formula": "Ca", "share_of_atoms": 0.042}], "energy_above_that_mixture_meV_per_atom": 12}, "notes_on_the_results": {"notes": ["The formation energy is relative to fcc Ca, antiferromagnetic δ-Mn (lower in r²SCAN than its usual form) and α-rhombohedral B.", "Another structure of this formula, one from Alexandria in space group Pbam, lies 2 meV per atom below the crystal, which counts as a tie, and has nearly the same volume.", "It has no gap, as the valence and conduction bands overlap, by at least 0.49 eV."]}, "run_times": {"relaxation_and_ground_state": ["The learned potential PET-OMat, first guess at the structure, which DFT may not use (12 atoms): 6 s on 4 vCPUs (AMD EPYC).", "r²SCAN single point, 2 runs (12 atoms): 7 s (80 k-points, spin-polarised) and 9 s (384 k-points, light settings) on 4 vCPUs (AMD EPYC).", "r²SCAN single point, 21 runs (spin-polarised): from 6 s (12 atoms, 336 k-points, light settings) to 19 s (12 atoms, 784 k-points) on 16 vCPUs (AMD EPYC), summing to 3.8 min.", "r²SCAN relaxation, 7 runs: from 10 s (12 atoms, 336 k-points, spin-polarised, 7 steps) to 24 s (24 atoms, 168 k-points, spin-polarised, 6 steps) on 16 vCPUs (AMD EPYC), summing to 1.9 min.", "r²SCAN single point with band energies, 4 runs (12 atoms, 784 k-points, spin-polarised): from 17 s (bands at 11 k-points) to 39 s (bands at 1,035 k-points) on 16 vCPUs (AMD EPYC), summing to 1.7 min.", "Together these used 2.0 vCPU-hours."]}}